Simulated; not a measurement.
{"formula": "InAl2N3", "space_group": "Cc", "property": "electronic permittivity and Born charges", "method": {"name": "HSE06 perturbation theory, with the ions held, on the structure from r²SCAN", "program": "dft", "known_error": "In our tests of HSE06 on 19 crystals without moments, the electronic permittivity was typically 2% from the measured one, and at worst 35% too low."}, "notes": ["The indices and the reflectance, at normal incidence, hold well below the gap and above the vibrations, and the polarisability is by Clausius and Mossotti's relation. A single permittivity is a mean over directions, and the single index and the reflectance follow from the mean electronic permittivity. The principal indices are listed lowest first, and the birefringence is their spread.", "Tensors have x along a and y in the plane of a and b, and a Born tensor is that of the atom at its site's listed position, with a row for each direction of the field. An element's sites are numbered in the structure's order.", "The structure's stability wasn't tested in HSE06.", "The remaining notes are on the crystal's structure and ground state.", "The gap in r²SCAN is typically 20 to 30% too narrow, by our tests."], "structure": {"cell": {"a": 5.59, "b": 9.73, "c": 5.554, "beta": 108.9}, "sites": [["In", "4a", 0, 0.0875, 0], ["Al", "4a", 0.0003, 0.4175, 0.9971], ["Al", "4a", 0.4979, 0.2444, 0.9965], ["N", "4a", 0.3524, 0.3987, 0.0962], ["N", "4a", 0.3589, 0.2309, 0.6312], ["N", "4a", 0.407, 0.0811, 0.1343]], "relaxed_in": "r²SCAN", "starting_structure": "a calculated one from the Alexandria database"}, "values": {"electronic_permittivity": 4.93, "refractive_index": 2.22, "principal_refractive_indices": [2.207, 2.222, 2.23], "birefringence": 0.024, "reflectance_below_the_gap": 0.144, "electronic_polarisability_Å3_per_formula_unit": 9.67, "electronic_permittivity_tensor": [[4.95, 0, 0.05], [0, 4.94, 0], [0.05, 0, 4.9]], "born_charges_e": [{"site": "In", "mean": 2.76, "tensor": [[2.76, 0.06, -0.03], [0.06, 2.79, 0.12], [-0.04, -0.16, 2.74]]}, {"site": "Al1", "mean": 2.58, "tensor": [[2.57, -0.31, 0.04], [0.28, 2.6, 0.01], [0.07, -0.01, 2.56]]}, {"site": "Al2", "mean": 2.59, "tensor": [[2.6, 0.25, -0.01], [-0.34, 2.57, -0.15], [0, 0.19, 2.61]]}, {"site": "N1", "mean": -2.68, "tensor": [[-2.76, 0.09, -0.04], [0.09, -2.66, -0.07], [-0.04, -0.06, -2.61]]}, {"site": "N2", "mean": -2.62, "tensor": [[-2.65, 0.08, -0.02], [0.13, -2.55, -0.05], [0.01, -0.02, -2.66]]}, {"site": "N3", "mean": -2.63, "tensor": [[-2.52, -0.03, 0.06], [0.03, -2.74, 0.03], [0.01, 0.02, -2.64]]}]}, "ground_state": {"method": "r²SCAN", "program": "dft", "energy_above_hull_meV_per_atom": 50, "magnetic_order": "none"}, "notes_on_the_results": {"notes": ["The remaining notes are on the crystal's structure and ground state.", "Another structure of this formula, one from the Materials Project in space group Cmc2_1, lies 42 meV per atom below the crystal."]}, "run_times": {"this_property": ["HSE06 single point (12 atoms, 36 k-points): 13 s on 16 vCPUs (AMD EPYC).", "HSE06 DFPT permittivity and Born charges with their ground state (12 atoms, 36 k-points, further k-points of its own for the field's response): 2.0 min on 16 vCPUs (AMD EPYC).", "Together these used 36 vCPU-minutes."]}}